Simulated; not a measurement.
{"formula": "BiVO4", "space_group": "I4_1/amd", "property": "relaxed structure and ground state", "method": {"name": "revPBE+D3", "program": "dft", "in_general": "The crystal is relaxed with density functional theory in a plane-wave PAW code, using revPBE+D3, with spin. That is revPBE, a GGA functional, with the D3(BJ) correction for dispersion forces. DFT starts from a learned potential's guess (PET-MAD or PET-OMat) where that lies near the starting structure, and from the starting structure too where the guess goes far. A few collinear magnetic orders are tried wherever a moment survives, and the relaxation keeps the starting symmetry unless such an order lowers it. All this is at 0 K, for perfectly ordered crystals, without zero-point energy, spin–orbit coupling or a Hubbard U.", "caveats": ["Spin–orbit coupling, which is left out, may narrow this gap. In our tests on 266 insulators with bismuth, pooled over methods from PBE and r²SCAN to hybrids and G₀W₀, it took 0.45 eV off the gap in the median, and up to 1.7."]}, "structure": {"origin_choice": 2, "cell": {"a": 7.323, "c": 6.472}, "sites": [["Bi", "4a", 0, 0.75, 0.125], ["V", "4b", 0, 0.25, 0.375], ["O", "16h", 0, 0.0679, 0.2064]], "relaxed_in": "revPBE+D3", "starting_structure": "a measured one from the Crystallography Open Database", "before_relaxation": {"space_group": "I4_1/amd", "origin_choice": 2, "cell": {"a": 7.303, "c": 6.584}, "sites": [["Bi", "4a", 0, 0.75, 0.125], ["V", "4b", 0, 0.25, 0.375], ["O", "16h", 0, 0.072, 0.208]]}}, "values": {"volume_Å3_per_atom": 14.46, "density_g_per_cm3": 6.2, "formation_energy_eV_per_atom": -1.866, "band_gap_eV": 2.58, "least_direct_gap_eV": 2.58, "magnetic_order": "none"}, "measured": ["Measured at an unlisted temperature: a = 7.303 Å and c = 6.584 Å (Neues Jahrbuch für Mineralogie, Monatshefte, page 151, 1981; COD 9011741). The relaxed volume is 1.2% smaller. In the measured cell, the relaxed fractional coordinates put every atom within 0.04 Å of its measured place."], "notes_on_the_results": {"notes": ["Relaxed BiVO₄: space group I4_1/amd, 12 atoms in the primitive cell, 14.46 Å³ per atom, 6.20 g/cm³", "Neighbours: Bi has 8 O (4 at 2.39 and 4 at 2.53 Å) [distorted BiO₈ triangular dodecahedron]. V has 4 O at 1.72 Å [VO₄ tetrahedron, angles 101 to 114°]. O has 1 V at 1.72 Å and 2 Bi at 2.39 and 2.53 Å. The shortest Bi–V distance is 3.24 Å.", "Formation energy: −1.866 eV per atom, from rhombohedral Bi (space group R-3m), bcc V (space group Im-3m) and O₂ molecules.", "Magnetism: no moments survive from a start with parallel spins.", "Band gap (revPBE+D3): 2.58 eV, direct, at a point near k = (0.02, 0, 0.66). Spin–orbit coupling, which is left out, may narrow this gap. In our tests on 266 insulators with bismuth, pooled over methods from PBE and r²SCAN to hybrids and G₀W₀, it took 0.45 eV off the gap in the median, and up to 1.7. Here k is in the reciprocal axes of the conventional cell."]}, "run_times": {"this_calculation": ["revPBE+D3 single point, 2 runs (12 atoms): 8 s (4×4×4 k-mesh, spin-polarised) and 9 s (6×6×6 k-mesh) on 4 vCPUs.", "revPBE+D3 relaxation (12 atoms, 4×4×4 k-mesh, 4 steps): 8 s on 4 vCPUs (AMD EPYC).", "revPBE+D3 single point with band energies, 3 runs (12 atoms, 4×4×4 k-mesh): from 6 s (bands at 32 k-points) to 8 s (bands at 61 k-points) on 4 vCPUs (AMD EPYC), summing to 20 s.", "s-dftd3, D3 dispersion energies at several volumes (12 atoms): 1 s on 4 vCPUs (Intel Xeon).", "Together these used 3.1 vCPU-minutes."]}}